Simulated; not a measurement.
{"formula": "Ba2YSbO6", "space_group": "Fm-3m", "property": "Seebeck coefficient against doping and temperature", "of": {"carriers": "holes"}, "method": {"name": "Boltzmann equation at a constant relaxation time, on r²SCAN's bands with spin–orbit coupling", "program": "The DFT code and BoltzTraP2 26.3.1"}, "notes": ["BoltzTraP2 interpolated the bands from 69 k-points that symmetry leaves distinct, and misses further points near the edges by about 1 meV.", "Each mass is that of one parabolic band with as many holes and the same conductivity or Seebeck coefficient.", "While one sign of carrier conducts, the coefficient depends on how the relaxation time changes with energy, and not on its length. The second set of values has scattering in proportion to the density of states, which in doped crystals missed measurements by more, nearly always falling short, and sometimes had the wrong sign.", "Doping only moves the Fermi level in the static crystal's bands, which is crude at 10²¹ per cm³. Phonon drag and polarons are left out, and whether the crystal can be so doped or so heated isn't calculated.", "The remaining notes are on the crystal's structure and ground state.", "The gap in r²SCAN is typically 20 to 30% too narrow, by our tests."], "caution": "Some of these results are doubtful; see the notes after them.", "structure": {"cell": {"a": 8.434}, "sites": [["Ba", "8c", 0.25, 0.25, 0.25], ["Y", "4a", 0, 0, 0], ["Sb", "4b", 0.5, 0.5, 0.5], ["O", "24e", 0.2639, 0, 0]], "relaxed_in": "r²SCAN", "starting_structure": "a calculated one from the Materials Project"}, "values": {"net_doping_per_cm3": [1e+18, 1e+19, 1e+20, 1e+21], "seebeck_coefficient_microvolt_per_K": {"300 K": [748, 550, 353, 166], "600 K": [816, 618, 419, 222], "900 K": [846, 648, 450, 251]}, "seebeck_coefficient_with_scattering_by_density_of_states_microvolt_per_K": {"300 K": [689, 492, 300, 142], "600 K": [790, 592, 395, 204], "900 K": [827, 629, 430, 233]}, "conductivity_over_relaxation_time_1e18_per_ohm_m_s": {"300 K": [0.013, 0.13, 1.3, 12], "600 K": [0.012, 0.12, 1.2, 12], "900 K": [0.011, 0.11, 1.1, 11]}, "fermi_level_below_the_valence_band_top_eV": {"300 K": [-0.15, -0.09, -0.03, 0.04], "600 K": [-0.37, -0.25, -0.13, 0.0], "900 K": [-0.6, -0.42, -0.24, -0.05]}, "conductivity_mass_in_electron_masses": {"300 K": [2.2, 2.2, 2.2, 2.3], "600 K": [2.4, 2.4, 2.4, 2.4], "900 K": [2.6, 2.6, 2.6, 2.6]}, "seebeck_mass_in_electron_masses": {"300 K": [7.2, 7.2, 7.2, 7.1], "600 K": [6.1, 6.1, 6.1, 5.8], "900 K": [5.1, 5.1, 5.1, 4.9]}, "highest_power_factor_over_relaxation_time_1e10_W_per_m_K2_s": {"300 K": 34, "600 K": 58, "900 K": 67}, "doping_at_that_power_factor_per_cm3": {"300 K": 1e+21, "600 K": 1e+21, "900 K": 1e+21}, "seebeck_coefficient_at_that_power_factor_microvolt_per_K": {"300 K": 166, "600 K": 222, "900 K": 251}, "gap_of_these_bands_eV": 4.76}, "ground_state": {"method": "r²SCAN", "program": "dft", "energy_above_hull_meV_per_atom": 0, "magnetic_order": "none"}, "notes_on_the_results": {"notes": ["The bands have a gap of 4.76 eV, against a gap of 4.76 eV without spin–orbit coupling.", "Within 0.3 eV of their top, the valence bands have maxima at Γ (one valley, shared by 2 bands) and at Γ (one valley, 0.02 eV lower).", "The highest power factor is sought among the dopings of 10¹⁷ to 10²¹ per cm³ that give the coefficient the carriers' own sign, and leave the Fermi level within 0.5 eV of the gap. At 300, 600 and 900 K it is still rising at one of those limits."], "on_the_method": {"known_error": "In our only tests with gaps over 1 eV in r²SCAN, on three oxides and TiCoSb, whose gaps reach 2.2 eV, it fell short of all 14 measured coefficients, typically by a third."}}, "run_times": {"this_property": ["r²SCAN+SOC single point with band energies, 2 runs (10 atoms, 4×4×4 k-mesh): 9 s (bands at 20 k-points) and 12 s (bands at 63 k-points) on 16 vCPUs (AMD EPYC).", "r²SCAN+SOC single point with band energies (10 atoms, 4×4×4 k-mesh, bands at 10 k-points): 14 s on 4 vCPUs (AMD EPYC).", "BoltzTraP2, band interpolation and Boltzmann transport (10 atoms, 14 bands, 69 irreducible k-points): 9 s on 4 vCPUs (Intel Xeon).", "BoltzTraP2, band interpolation and search for valleys (10 atoms, 14 bands, 69 irreducible k-points): 3 s on 4 vCPUs (Intel Xeon).", "Together these used 7.3 vCPU-minutes."]}}